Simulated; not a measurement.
{"property": "core-level binding energies and their shifts (XPS)", "surface": "bare MgO(100)", "species": "Cl2 (chlorine), adsorbed whole. Its Cl is near enough to the surface's O for a long or partial bond.", "structure_from": "r²SCAN+rVV10 in our DFT code relaxed it, after a search with a learned potential. It's the lowest structure found in which the adsorbate stays whole, and its reactions, which may lead lower, weren't searched for. In that functional it lies at -0.75 eV from the clean slab and the free adsorbate.", "series": ["Core levels after adsorption of chlorinating gases on bare MgO(100), changing the gas", "Core levels after adsorption of Cl2 on bare oxides, changing the oxide"], "slab": "The slab was cut from the bulk crystal, with 3 planes, of which the lowest is held. Its back is bare and relaxed. Here its cell has 48 Mg, 48 O and 2 Cl in all, on 1.41 nm², which makes 0.71 of the added species per nm².", "definition": "A binding energy is the energy that takes one electron out of that atom's core shell, with the other electrons relaxed and the nuclei held, as in the main line of an X-ray photoelectron spectrum (XPS). It counts from the clean face's vacuum level, with the substrate's own lines held where they are on the clean face, as spectra are aligned in practice. A measured spectrum counts from the sample's Fermi level, and so lies several eV lower, so it's the distances between the lines here, the substrate's included, that compare with one. A shift is this line less the other, so that a positive one is a higher binding energy. Its initial-state part is the change in the depth of the shell's Kohn–Sham level without a hole, and its final-state part is the rest, which is negative where the hole is better screened. Satellites, multiplets and vibrations are left out.", "method": "Plane-wave PAW DFT in VASP 6.6.1, in r²SCAN, HSE06 and PBEsol, all on that one structure, with a cutoff of 450 eV, real-space projectors, Gaussian smearing of 0.05 eV, the Γ point, and the Coulomb kernel cut off across the vacuum. The PAW files are Mg_GW, O and Cl_GW. Each energy is the difference of two self-consistent total energies, with and without the hole (ΔSCF). The hole is spherical and has no spin, and the rest of the core is frozen. The runs have no spin. The electron leaves the slab. Our own classical correction turns the thin slab, with a hole in every cell, into a thick solid with one hole. It treats the hole as a charge in a layered dielectric (after Komsa and Pasquarello, Phys. Rev. Lett. 110, 095505, 2013), whose permittivity is the slab's own answer to a field in r²SCAN. With a hole the bands' fillings are held, with few or no empty bands, so VASP's warnings of too few bands and of their order are expected. The energy is minimised until a step gains under 3 meV, or for at most 16 steps (twice, if those still gain over 30), in PBEsol from the ground state's orbitals, and then in each other functional from the last one's. That aims at the state which grows out of the ground state, though where the hole pulls an empty level down, electrons can drift into it. Charges are Bader's, from critic2, and count the hole's own. They're only a rough guide to a shift, since a hole makes its atom's basin swell, and the border between two atoms of one element moves easily. So a species' gain of Bader electrons overstates what the hole draws from the slab, most of all where its atom is bonded to the surface. A bond here is a distance within about 0.4 Å of the sum of two covalent radii.", "scale": "The calculation gives only differences, so each functional is made to match one measured line of each element, which no shift depends on: Cl 2p3/2 at 207.39 eV in HCl gas (as given by Beach, 1985); Mg 2p3/2 at 49.5 eV from the Fermi level in magnesium (as given by the X-Ray Data Booklet), with HSE06 made to match r²SCAN on MgCp2 gas instead; O 1s at 539.9 eV in H2O gas (as given by Ozaki et al., 2016). ", "known_errors": "Our lab check was on OH, water and small molecules on oxides, half of them on TiO₂. r²SCAN missed 14 measured shifts between two lines of one element in one sample by 0.30 eV on average, or 11% of their mean size (HSE06 by 0.31 eV and PBEsol by 0.29 eV), and by 1.1 at most, and had the right sign in 14 of the 14 of 0.2 eV or more. It missed 4 distances between lines of unlike elements by 0.34 eV on average, or 0.16% (HSE06 by 0.26 eV and PBEsol by 0.53 eV), and by 0.5 at most. That met our own marks. It had no case like this one, with such a species on this sort of substrate, so these values' errors may be larger. The scale of Mg is set in a metallic crystal, and carries over to other materials less well. On such scales r²SCAN's binding energies of gases were off from measurements by -0.1 to +0.1 eV for Sn, -1.2 to -0.3 eV for Ti, -1.1 to -0.3 eV for Cr, +0.3 to +0.4 eV for Fe and +0.2 to +0.9 eV for Co (at most 0.3%), and no other element was tested. A distance between such a line and another element's has that error too, and shifts between like compounds should be surer. On the molecules by which we chose the PAW files, r²SCAN's shifts differed on average from those of all-electron PySCF, whose whole core relaxes, by 0.09 eV for Cl (3%; 7 molecules; 0.03 eV in the final-state part alone), 0.29 eV for Mg (12%; 4 molecules; 0.07 eV in the final-state part alone) and 0.03 eV for O (2%; 8 molecules; 0.05 eV in the final-state part alone). In tests on a few insulators and semiconductors, a line moved by 0.03 eV on average and 0.16 at most with the holes twice as far apart, at the same coverage (21 holes, in PBEsol); by 0.03 eV on average and 0.10 at most with a thicker slab (9 holes, in PBEsol); by 0.01 eV on average and 0.08 at most with a finer k-mesh (15 holes, in PBEsol); by 0.03 eV on average and 0.13 at most with a cutoff of 600 eV and exact projectors (9 holes, in r²SCAN). Between our thin slabs of one compound, the distance of the substrate's own lines from each other varies by up to about 0.4 eV (0.7 in SrTiO₃). No shift of a surface species from a free molecule was checked against measurements, and such a one also has the error of the face's vacuum level. The lines are for this coverage, and include the field of the species in the other cells. In three PBEsol tests outside metals, a quarter of the coverage moved a line by 0.14 to 0.37 eV, or 14 to 27% of the species' change to the vacuum level. A line also depends on its structure: bonds 0.02 Å shorter moved one molecule's Hf 4f by 0.22 eV.", "substrate": {"about": "Its own lines are of a hole on one atom near the clean slab's middle, which is only 2 Å under its outermost atoms, moved by their initial-state shifts to the mean of that element's atoms there.", "binding_energy_eV": {"Mg 2p3/2": {"r²SCAN": 53.14, "HSE06": 53.14, "PBEsol": 53.01}, "O 1s": {"r²SCAN": 533.87, "HSE06": 533.69, "PBEsol": 534.04}}, "electronic_permittivity_in_the_slab's_middle_in_r²SCAN": 3.2, "change_of_the_vacuum_level_from_the_clean_face's_in_r²SCAN_eV": 0.8}, "lines": [{"line": "Cl 2p3/2", "atom": "Cl1", "which_is": "Cl in Cl2 (which has no bond to the surface), bonded to Cl", "atoms_like_it_with_itself": 1, "bond_lengths_ang": {"Cl": [2.14]}, "height_over_the_clean_face's_outermost_heavy_atom_ang": 4.3, "binding_energy_eV": {"r²SCAN": null, "HSE06": null, "PBEsol": null}}, {"line": "Cl 2p3/2", "atom": "Cl2", "which_is": "Cl in Cl2 (which has no bond to the surface), bonded to Cl", "atoms_like_it_with_itself": 1, "bond_lengths_ang": {"Cl": [2.14]}, "height_over_the_clean_face's_outermost_heavy_atom_ang": 2.2, "binding_energy_eV": {"r²SCAN": null, "HSE06": null, "PBEsol": null}}], "structure": {"about": "In Å, with z along the outward normal. The atoms with lines are numbered, and the rest of the species and the slab's nearest atoms follow.", "cell_ang": [[11.866, 0.0, 0.0], [0.0, 11.866, 0.0], [0.0, 0.0, 19.0]], "atoms": ["Cl1 0.00 0.00 0.00", "Cl2 -0.07 -0.18 -2.13", "O -0.12 -0.34 -4.35", "Mg 1.39 1.18 -4.36", "Mg -1.63 1.18 -4.37", "Mg 1.39 -1.84 -4.37", "Mg -1.63 -1.84 -4.37", "O -0.12 2.63 -4.35"]}, "run_times": ["the ground state of a slab in VASP, in PBEsol and then r²SCAN and then HSE06, with its answer to a field (98 atoms): 526 s on 16 vCPUs (Intel Xeon).", "a core hole of a slab in VASP, in PBEsol and then r²SCAN and then HSE06, 2 runs (98 atoms): 417 to 761 s each on 16 vCPUs (AMD EPYC, Intel Xeon)."]}